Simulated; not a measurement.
{"formula": "Nb2GaC", "space_group": "R3m", "property": "Bader charges", "method": {"name": "r²SCAN, with Bader's analysis of the density", "program": "our DFT code", "known_error": "In our tests on over 100 crystals, our DFT code's and VASP's mean charges of an element differed by 0.01 e in the median, and by about 0.3 e at most, in perchlorates, where our DFT code's match a calculation with all the electrons."}, "notes": ["Sites are numbered by element in the order of the structure's list, and are given only where an element's atoms differ by 0.05 e or more.", "A Bader charge is not an oxidation state: in a salt it's usually smaller, and in an alloy it also counts how the atoms share the space.", "Our own script averages the atoms' charges, and gives any maximum of the density on a bond between two like atoms of a non-metal or metalloid to those atoms.", "Electrons between the atoms, as in an electride, count as an atom's unless the density has a maximum there."], "values": {"mean_charges_e": {"Nb": 1.23, "Ga": -0.64, "C": -1.82}, "charges_of_unlike_sites_e": {"Nb1": 1.26, "Nb2": 1.2}, "mean_basin_volumes_Å3": {"Nb": 13.9, "Ga": 19.0, "C": 10.9}}, "structure": {"cell": {"a": 3.115, "c": 20.582}, "sites": [["Nb", "3a", 0, 0, 0], ["Nb", "3a", 0, 0, 0.2129], ["Ga", "3a", 0, 0, 0.4389], ["C", "3a", 0, 0, 0.6066]], "relaxed_in": "r²SCAN", "starting_structure": "a calculated one from the Alexandria database"}, "ground_state": {"method": "r²SCAN", "program": "our DFT code", "energy_above_hull_meV_per_atom": 0, "magnetic_order": "none"}, "run_times": {"this_property": ["Our DFT code, r²SCAN single point with Bader charges (4 atoms, 4,624 k-points): 36 s on 4 vCPUs (AMD EPYC)."]}}